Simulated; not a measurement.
{"formula": "Tl3ScSb2Se6", "space_group": "C2/m", "property": "Bader charges", "method": {"name": "r²SCAN+rVV10, with Bader's analysis of the density", "program": "our DFT code", "known_error": "In our tests on over 100 crystals, our DFT code's and VASP's mean charges of an element differed by 0.01 e in the median, and by about 0.3 e at most, in perchlorates, where our DFT code's match a calculation with all the electrons."}, "notes": ["A Bader charge is not an oxidation state: in a salt it's usually smaller, and in an alloy it also counts how the atoms share the space.", "Our own script averages the atoms' charges, and gives any maximum of the density on a bond between two like atoms of a non-metal or metalloid to those atoms.", "The values leave out spin–orbit coupling.", "The remaining notes are on the crystal's structure and ground state.", "Without spin–orbit coupling, a narrow gap in r²SCAN+rVV10 of a compound of Sb, Te, Hg or Tl can be too wide as well as too narrow.", "With spin–orbit coupling a gap in r²SCAN+rVV10 is usually too narrow, so it needn't be nearer the real one than the gap without."], "values": {"mean_charges_e": {"Tl": 0.55, "Sc": 1.78, "Sb": 1.06, "Se": -0.92}, "mean_basin_volumes_Å3": {"Tl": 29.9, "Sc": 11.2, "Sb": 21.9, "Se": 30.7}}, "structure": {"cell": {"a": 7.092, "b": 12.274, "c": 7.919, "beta": 107.35}, "sites": [["Tl", "2a", 0, 0, 0], ["Tl", "4g", 0, 0.3309, 0], ["Sc", "2d", 0, 0.5, 0.5], ["Sb", "4h", 0, 0.1665, 0.5], ["Se", "4i", 0.2491, 0, 0.7058], ["Se", "8j", 0.2277, 0.3401, 0.7041]], "relaxed_in": "r²SCAN+rVV10", "starting_structure": "a calculated one from the Alexandria database"}, "ground_state": {"method": "r²SCAN+rVV10", "program": "our DFT code", "energy_above_hull_meV_per_atom": 1, "magnetic_order": "none"}, "run_times": {"this_property": ["Our DFT code, r²SCAN+rVV10 single point with Bader charges (12 atoms, 135 k-points): 16 s on 16 vCPUs (Intel Xeon)."]}}